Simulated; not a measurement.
{"formula": "CaAg6Sn2", "space_group": "P4/mmm", "property": "relaxed structure and formation energy", "method": {"name": "r²SCAN", "program": "dft", "known_error": "On alloys and other crystals with few anions or none in our tests, it missed measured formation enthalpies by 0.05 eV per atom and volumes by 1.5% on average. Its competing phases and elements may have used any of our builds. Put on one zero, their energies agreed within 0.13 meV per atom in nine of ten, but about one magnetic run in fifty ended in another state."}, "notes": ["The values with spin–orbit coupling rest on a further run, with no atom moved. All the others leave it out.", "The hull is built from a list of measured and predicted phases of these elements, in the same method. Most of those were relaxed by a learned potential and then loosely by DFT, which in a few left the potential's cell as it was.", "In our tests the cohesive energies of 22 transition metals missed by 0.4 eV per atom on average, and a compound carries its elements' errors in proportion.", "The states at the Fermi level are averaged over about 0.1 eV.", "A label such as Ag1 counts that element's sites, in the structure's order.", "The formation energy is relative to fcc Ca, fcc Ag and grey Sn.", "Our list of phases has no other structure of this formula, so none was compared.", "r²SCAN puts grey tin, the reference for Sn, about 0.1 eV per atom too far below white tin, the metal (against the real difference in Mehl et al., arXiv:2010.07168). So a metal's formation energy can be about 0.1 eV too high for each Sn atom, as our fit to measured intermetallics also finds, with a wide scatter. That changes its energy above the hull only where elemental Sn is a competing phase."], "structure": {"cell": {"a": 4.57, "c": 9.257}, "sites": [["Ca", "1a", 0, 0, 0], ["Ag", "1b", 0, 0, 0.5], ["Ag", "1d", 0.5, 0.5, 0.5], ["Ag", "4i", 0, 0.5, 0.3163], ["Sn", "2h", 0.5, 0.5, 0.1498]], "relaxed_in": "r²SCAN", "before_relaxation": {"source": "a calculated one from the Alexandria database", "space_group": "P4/mmm", "cell": {"a": 4.641, "c": 9.23}, "sites": [["Ca", "1a", 0, 0, 0], ["Ag", "1b", 0, 0, 0.5], ["Ag", "1d", 0.5, 0.5, 0.5], ["Ag", "4i", 0, 0.5, 0.3144], ["Sn", "2h", 0.5, 0.5, 0.1508]]}}, "values": {"formation_energy_eV_per_atom": -0.13, "energy_above_hull_meV_per_atom": 58, "cohesive_energy_eV_per_atom": 3.0, "band_gap_eV": 0.0, "states_at_fermi_level_per_eV_per_atom": 0.27, "unenhanced_sommerfeld_coefficient_mJ_per_K2_per_mol_of_atoms": 0.64, "density_g_per_cm3": 7.94, "volume_Å3_per_atom": 21.48, "magnetic_order": "none", "formation_energy_with_spin_orbit_eV_per_atom": -0.13, "band_gap_with_spin_orbit_eV": 0.0, "states_at_fermi_level_with_spin_orbit_per_eV_per_atom": 0.27, "dimensions_of_bonding": 3, "is_polar": false, "nearest_neighbours_Å": {"Ag–Sn": 2.76, "Ag–Ag": 2.85, "Ca–Sn": 3.52}, "neighbours": {"Ca": "8 Sn at 3.52 Å and 8 Ag at 3.71 Å", "Ag1": "12 Ag (8 at 2.85 and 4 at 3.23 Å) [distorted cuboctahedron]", "Ag2": "12 Ag (8 at 2.85 and 4 at 3.23 Å) and 2 Sn at 3.24 Å", "Ag3": "2 Sn at 2.76 Å, 9 Ag (4 at 2.85, 4 at 3.23 and 1 at 3.40 Å) and 2 Ca at 3.71 Å", "Sn": "5 Ag (4 at 2.76 and 1 at 3.24 Å), 1 Sn at 2.77 Å and 4 Ca at 3.52 Å"}, "lowest_mixture_of_other_formulas": [{"formula": "Ag", "share_of_atoms": 0.556}, {"formula": "CaAgSn", "space_group": "P-6m2", "share_of_atoms": 0.333, "formation_energy_eV_per_atom": -0.564, "structure_is_by_analogy": true}, {"formula": "Sn", "share_of_atoms": 0.111}], "energy_above_that_mixture_meV_per_atom": 58}, "notes_on_the_results": {"notes": ["DFT reaches this structure both by itself and after a learned potential has taken the relaxation's first steps. No distortion of lower symmetry was looked for, except any that an order of spins or orbitals brings, so the crystal may be unstable against one.", "No lower state came from starting with parallel spins."]}, "run_times": {"relaxation_and_ground_state": ["The learned potential PET-MAD, first guess at the structure, which DFT may not use (9 atoms): 13 s on 4 vCPUs (AMD EPYC).", "r²SCAN single point, 6 runs (9 atoms): from 9 s (192 k-points, light settings) to 14 s (486 k-points) on 4 vCPUs (AMD EPYC), summing to 70 s.", "r²SCAN relaxation, 2 runs (9 atoms): 13 s (64 k-points, 5 steps) and 20 s (196 k-points, 6 steps) on 4 vCPUs (AMD EPYC).", "r²SCAN relaxation (9 atoms, 486 k-points, 6 steps): 15 s on 16 vCPUs (AMD EPYC).", "r²SCAN single point with band energies (9 atoms, 216 k-points, bands at 121 k-points): 11 s on 16 vCPUs (AMD EPYC).", "r²SCAN single point with density of states (9 atoms, 128 k-points, 1,024-point k-mesh for the density of states): 16 s on 4 vCPUs (AMD EPYC).", "r²SCAN+SOC single point with density of states (9 atoms, 128 k-points, 1,024-point k-mesh for the density of states): 31 s on 16 vCPUs (AMD EPYC).", "Together these used 24 vCPU-minutes."]}}